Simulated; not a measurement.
{"formula": "TaW2Mo", "space_group": "Pmmm", "property": "relaxed structure and formation energy", "method": {"name": "r²SCAN", "program": "dft", "known_error": "On alloys and other crystals with few anions or none in our tests, it missed measured formation enthalpies by 0.05 eV per atom and volumes by 1.5% on average. Its competing phases and elements may have used any of our builds. Put on one zero, their energies agreed within 0.13 meV per atom in nine of ten, but about one magnetic run in fifty ended in another state."}, "notes": ["A learned potential took the relaxation's first steps, and DFT finished it. No distortion of lower symmetry was looked for, except any that an order of spins or orbitals brings, so the crystal may be unstable against one.", "The values with spin–orbit coupling rest on a further run, with no atom moved. All the others leave it out.", "The hull is built from a list of measured and predicted phases of these elements, in the same method. Most of those were relaxed by a learned potential and then loosely by DFT, which in a few left the potential's cell as it was.", "In our tests the cohesive energies of 22 transition metals missed by 0.4 eV per atom on average, and a compound carries its elements' errors in proportion.", "The states at the Fermi level are averaged over about 0.1 eV.", "A label such as W1 counts that element's sites, in the structure's order.", "The formation energy is relative to bcc Ta, bcc W and bcc Mo."], "values": {"formation_energy_eV_per_atom": -0.113, "energy_above_hull_meV_per_atom": 13, "cohesive_energy_eV_per_atom": 7.49, "band_gap_eV": 0.0, "states_at_fermi_level_per_eV_per_atom": 0.37, "unenhanced_sommerfeld_coefficient_mJ_per_K2_per_mol_of_atoms": 0.88, "density_g_per_cm3": 16.47, "volume_Å3_per_atom": 16.25, "magnetic_order": "none", "formation_energy_with_spin_orbit_eV_per_atom": -0.112, "band_gap_with_spin_orbit_eV": 0.0, "states_at_fermi_level_with_spin_orbit_per_eV_per_atom": 0.38, "dimensions_of_bonding": 3, "is_polar": false, "nearest_neighbours_Å": {"Ta–Mo": 2.76, "W–W": 2.76}, "neighbours": {"Ta": "4 Mo at 2.76 Å, 8 W (4 at 2.77 and 4 at 3.19 Å) and 2 Ta at 3.19 Å", "W1": "6 W (4 at 2.76 and 2 at 3.19 Å), 4 Ta at 2.77 Å and 4 Mo at 3.19 Å", "W2": "6 W (4 at 2.76 and 2 at 3.19 Å), 4 Mo at 2.77 Å and 4 Ta at 3.19 Å", "Mo": "4 Ta at 2.76 Å, 8 W (4 at 2.77 and 4 at 3.19 Å) and 2 Mo at 3.19 Å"}, "lowest_mixture_of_other_formulas": [{"formula": "TaW5", "space_group": "Cmmm", "share_of_atoms": 0.387, "formation_energy_eV_per_atom": -0.076, "structure_is_from": "Alexandria"}, {"formula": "Ta3W2Mo3", "space_group": "Immm", "share_of_atoms": 0.323, "formation_energy_eV_per_atom": -0.181, "structure_is_by_analogy": true}, {"formula": "Ta2W3Mo4", "space_group": "P-3m1", "share_of_atoms": 0.29, "formation_energy_eV_per_atom": -0.131, "structure_is_from": "Alexandria"}], "energy_above_that_mixture_meV_per_atom": 13}, "structure": {"cell": {"a": 3.192, "b": 4.497, "c": 4.529}, "sites": [["Ta", "1a", 0, 0, 0], ["W", "1d", 0.5, 0, 0.5], ["W", "1g", 0, 0.5, 0.5], ["Mo", "1f", 0.5, 0.5, 0]], "relaxed_in": "r²SCAN", "before_relaxation": {"source": "a calculated one from the Alexandria database", "space_group": "Pmmm", "cell": {"a": 3.202, "b": 4.522, "c": 4.554}, "sites": [["Ta", "1a", 0, 0, 0], ["W", "1d", 0.5, 0, 0.5], ["W", "1g", 0, 0.5, 0.5], ["Mo", "1f", 0.5, 0.5, 0]]}}, "notes_on_the_results": {"notes": ["Another structure of this formula, one from Alexandria in space group Immm, lies 7 meV per atom below the crystal. That structure has a formation energy of −0.120 eV per atom and 16.2 Å³ per atom, and is listed with 4 atoms in its primitive cell. On its own mesh of k-points, that structure's gap is zero in r²SCAN.", "No lower state came from starting with parallel or opposed spins."]}, "run_times": {"relaxation_and_ground_state": ["The learned potential PET-MAD, first guess at the structure, which DFT may not use (4 atoms): 11 s on 4 vCPUs (Intel Xeon).", "r²SCAN single point, 12 runs: from 6 s (4 atoms, 480 k-points, light settings) to 32 s (8 atoms, 252 k-points, spin-polarised, light settings) on 4 vCPUs (Intel Xeon), summing to 2.9 min.", "r²SCAN relaxation (4 atoms, 560 k-points, 5 steps): 19 s on 4 vCPUs (Intel Xeon).", "r²SCAN relaxation (4 atoms, 3,300 k-points, 7 steps): 11 s on 16 vCPUs (AMD EPYC).", "r²SCAN single point with band energies (4 atoms, 648 k-points, bands at 534 k-points): 22 s on 4 vCPUs (Intel Xeon).", "r²SCAN single point with density of states (4 atoms, 2,662 k-points): 36 s on 4 vCPUs (Intel Xeon).", "r²SCAN+SOC single point with density of states (4 atoms, 2,662 k-points): 26 s on 16 vCPUs (Intel Xeon).", "Together these used 27 vCPU-minutes."]}}